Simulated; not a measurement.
{"material": "amorphous Zr₀.₉Mg₀.₁O₁.₉ on GaN", "family": "amorphous insulators on GaN and silicon carbide", "design": {"channel": "GaN", "host": "Zr", "guest": "Mg", "share": 0.1, "nitrogen": 0}, "what": "band alignment of amorphous Zr₀.₉Mg₀.₁O₁.₉ on GaN(0001)", "method": "The line-up is the mean of 10 stacks in r²SCAN, and the insulator's edges are the median of 6 vibrating cells in dielectric-dependent PBE0. All were quenched with the learned potential PET-MAD. The channel's edges are HSE06's, with spin–orbit coupling. The code is our DFT code, but for the channel's lattice and spin–orbit shift and the permittivity, which are VASP's. The interfaces are abrupt, with no interlayer. A stack has a gap if r²SCAN gives it over 0.3 eV at its one k-point. The others are averaged in, and the barriers are unsound if they are the majority. The optical permittivity is from r²SCAN in VASP.", "check_against_measurements": {"summary": "Barriers for holes were compared with 18 photoemission values from three groups, mostly of simple oxides on GaN. A change of insulator within one group's values was 0.63 eV off, against 1.03 eV for predicting no change, but among the metal oxides alone it was hardly better than predicting no change. Barriers for electrons failed the same check (1.6 eV off, no better than no change), and oxynitrides, the interface's own dipole and the other properties are unchecked.", "properties": {"barrier for holes": {"bar": "missed, with an error in a change of 0.63 eV, where 0.5 was allowed and predicting no change gives 1.03", "least_change_taken_as_resolved": "0.65 eV"}}, "failed": {"barrier for electrons": "an error in a change of 1.63 eV, against a bar of 0.50 and 1.60 for predicting no change"}}, "known_limit": "Against 12 measured cases on GaN and SiC, ten of this method's conduction edges were within about 0.8 eV, as often high as low. MgO's was about 3 eV too low, and that of an oxide of Al and Ti 1.5 eV too high. So a change in the barrier for electrons between insulators was no better than predicting none.", "caveats": ["By our own rule, a cell is partly crystallised if its cations' strongest Bragg peak is over half a perfect crystal's. Glassy ones have 0.15 to 0.4 of it, and some lie between.", "The hybrid's gaps of these glasses can miss those of real films by about 2 eV either way. Silica's is 9.9 eV against a measured 8.9 (Afanas'ev and Stesmans, 2000), and MgO's barriers on GaN are 2.3 eV for holes and 0.1 for electrons, against a measured 1.2 and 2.8 (Supardan and colleagues, 2019)."], "against_photoemission": "This very pair wasn't compared. In the check's ZrO₂ on GaN, the insulator's conduction edge over the channel's valence edge is 0.32 eV below one group's measured value, and the barrier for holes is 0.75 eV above one group's measured value. This design may miss by another amount.", "percent_of_stacks_with_a_gap": 100.0, "channel_gap_ev": 3.154, "values": {"electron_barrier_ev": 1.206, "hole_barrier_ev": 1.161, "insulator_gap_ev": 5.521, "density_g_cm3": 5.199, "optical_permittivity": 4.479}, "standard_errors_of_sampling": {"electron_barrier_ev": 0.055, "hole_barrier_ev": 0.056, "insulator_gap_ev": 0.037, "density_g_cm3": 0.022, "optical_permittivity": 0.033}, "partly_crystallised_but_counted_with_the_rest": {"stacks": "0 of 10", "cells_of_the_glass": "1 of 6"}, "definitions": "The barrier for holes is the channel's valence edge less the insulator's, and that for electrons is the insulator's conduction edge less the channel's. By our own rule, the glass's valence edge passes over one filled level for every 20 anions, which in oxides usually puts it 0.2 to 0.7 eV under the highest, and with nitrogen can put it further. Its conduction edge passes over up to as many empty levels that are spread over fewer than ten atoms.", "run_times": ["r²SCAN and HSE06 on the channel's crystal in our DFT code (4 atoms): 11 s on 16 vCPUs (Intel Xeon).", "melt, quench and vibrations of the glass with PET-MAD, 6 runs (104 atoms): 2,527 to 2,628 s each on 4 vCPUs (AMD EPYC).", "r²SCAN relaxation of the glass in our DFT code, 6 runs (104 atoms): 164 to 568 s each on 16 vCPUs (AMD EPYC).", "levels of the glass in our DFT code, once with HSE06 and twice with dielectric-dependent PBE0, 6 runs (104 atoms): 197 to 679 s each on 16 vCPUs (AMD EPYC, Intel Xeon).", "melt and quench of the insulator on the channel with PET-MAD, 10 runs (284 atoms): 580 to 3,036 s each on 16 vCPUs (AMD EPYC, Intel Xeon).", "r²SCAN relaxation of the stack in our DFT code, 10 runs (374 atoms): 377 to 968 s each on 16 vCPUs (Intel Xeon)."]}